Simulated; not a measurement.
{"material": "amorphous SiO₂/largely crystalline HfO₂ with an oxide layer of 75% Eu and 25% Ga", "family": "dipole layers between amorphous silica and largely crystalline hafnia", "design": {"dopant": "Ga", "codopant": "Eu", "share": 75}, "added_cations_1e14_per_cm2": {"Eu": 5.44, "Ga": 1.81}, "method": "Learned potentials made this structure. NEP89 quenched the two films, and PET-MAD relaxed them, and then, with every mass set to 25 u, melted the middle of the stack at 5000 K, held it at 3200 K for 4.5 ps, cooled it to 1400 K in 9 ps and then to 100 K, and relaxed it. r²SCAN in VASP at 420 eV (PAW, Γ point, dipole correction) then relaxed it for up to 12 steps, towards 0.12 eV/Å. Atoms tagged 0 stayed where the potentials put them, and those tagged 2 moved as one body. A threshold shift is the vacuum step of a blank, which is the same stack with a layer of HfO₂, less this stack's. The learned potential is poor for open 4f shells, so it melted Y in place of Eu, and only the DFT relaxation tells the two apart. There Eu is trivalent, with its 4f electrons held in the core, so their levels are left out of the gap. Our DFT code has no PAW file of Eu, Gd or Yb with 4f in the core, so VASP calculated these cells. The undoped ones are our DFT code's.", "check_against_measurements": "This method missed its check: for six elements, differences between mean shifts were 0.32 V off, where 0.25 was allowed and predicting no change gives 0.44. That supports a large change's direction, and not its size. The other quantities are unchecked. No measured shift was compared for Eu. No measured shift was compared for Ga.", "limits": "There is no silicon channel, gate metal or fixed charge, and the layer was put at the interface by hand. The potentials have no explicit long-range electrostatics. PET-MAD's energies favour large dipoles more than r²SCAN's do, so it probably exaggerates differences between layers. The slab's free faces can set its gap. The melt's height is fixed by an assumed volume for each oxide, which the added thickness mostly repeats.", "note": "This is one small glass. Its step scatters from glass to glass by 0.6 to 1.2 V, depending on the layer, so only the mean of many is a prediction. A state's shares are of its weight inside VASP's PAW spheres, and another division would give other shares.", "zero_of_the_shifts": "The blank only adds HfO₂ to HfO₂, which should shift nothing, yet its vacuum step lies 0.26 ± 0.05 V from that of the stack with no layer, for an unknown cause. So the zero of these shifts is unsure by about that much, and those from the blank were mostly more negative than the measured ones.", "threshold_shift_of_all_cells_V": {"mean": -0.338, "standard_error": 0.074, "cells": 128, "mean_from_the_stack_with_no_layer": -0.073}, "r2SCAN": {"vacuum_step_hafnia_less_silica_eV": -1.093, "slab_gap_eV": 3.81, "highest_filled_state_shares": {"Si": 0.0, "O": 0.89, "Hf": 0.0, "Eu": 0.11, "Ga": 0.0}, "lowest_empty_state_shares": {"Si": 0.0, "O": 0.22, "Hf": 0.77, "Eu": 0.01, "Ga": 0.01}, "threshold_shift_V": -0.691, "largest_force_left_eV_per_angstrom": 0.085, "dopants": {"Eu": {"effective_coordination_number": 5.02, "oxygen_bond_angstrom": 2.296, "share_of_its_oxygens_on_Si": 0.47, "share_of_its_oxygens_on_Hf": 0.66}, "Ga": {"effective_coordination_number": 4.47, "oxygen_bond_angstrom": 1.918, "share_of_its_oxygens_on_Si": 0.33, "share_of_its_oxygens_on_Hf": 0.67}}, "Si_O_Si_bridges": 38, "oxygens_on_one_Si": 20, "O_O_bonds": 0}, "structure_from_the_learned_potentials": {"cell_angstrom": [10.5, 10.5, 29.0], "elements": "Si Si Si O O Si O Si O O O O O Si O Si O Si O O O Si O O Si O O O O O Si Si Si O Si Si O Si O O O O Si O Si O O O O O Si Si O O O Si Si O O O Si O O Si O O O O O O O O O O Hf O Hf Hf Hf O O Hf O O O O O O Hf Hf O Hf Hf O O Hf Hf O O Hf Hf Hf O O O Hf O Hf O Hf Hf O O O O O Hf O O Hf O O O O O O O O O O Hf O O O O O Hf O O Hf O O O Hf Eu Ga O Ga O O O Eu O O O O O Eu Eu Eu O O O Eu", "tags": "01111111100001010101110111110010001100111110011111000000000100001001011121112222112112211221212212122121211122121112112211112121121122212122222111111111111111111111", "positions_angstrom": [[6.223, 4.49, 6.454], [6.801, 3.189, 9.302], [9.076, 3.291, 11.315], [5.394, 2.142, 12.596], [4.376, 5.097, 13.08], [1.3, 6.079, 10.423], [0.832, 5.217, 9.133], [10.315, 5.473, 16.658], [7.736, 3.837, 10.501], [4.187, 0.811, 5.804], [7.568, 8.087, 5.906], [6.368, 3.982, 7.982], [7.666, 4.291, 5.706], [3.503, 7.979, 10.936], [9.73, 7.758, 7.387], [3.213, 1.319, 16.329], [4.166, 2.169, 7.998], [8.955, 0.202, 11.632], [9.373, 4.705, 7.641], [9.041, 4.402, 12.495], [3.265, 2.951, 16.326], [3.873, 6.536, 13.647], [4.89, 8.663, 6.259], [2.499, 6.042, 14.376], [8.482, 10.062, 14.561], [7.589, 7.804, 10.722], [8.75, 9.675, 12.925], [7.602, 0.158, 10.74], [3.679, 10.112, 8.097], [10.27, 10.38, 7.114], [7.547, 0.299, 9.108], [9.988, 9.17, 8.128], [6.169, 7.696, 6.715], [6.127, 0.39, 8.279], [6.221, 7.426, 9.912], [4.458, 2.202, 11.262], [9.416, 6.224, 5.357], [9.2, 7.764, 5.852], [5.876, 5.927, 10.331], [3.065, 2.821, 11.696], [3.672, 7.614, 12.487], [10.312, 10.066, 10.961], [0.913, 8.992, 10.386], [8.571, 9.499, 8.805], [10.389, 3.931, 8.653], [4.922, 8.383, 10.323], [7.825, 1.931, 8.918], [8.683, 2.674, 15.969], [0.314, 7.471, 10.761], [2.393, 9.198, 10.955], [9.216, 4.729, 6.011], [3.746, 9.859, 6.477], [6.428, 7.874, 8.338], [5.076, 3.48, 5.849], [2.205, 9.547, 5.937], [0.645, 10.102, 5.781], [0.906, 2.618, 6.112], [0.977, 9.071, 8.748], [0.717, 1.18, 5.309], [5.457, 3.071, 10.235], [3.995, 2.358, 6.378], [5.842, 6.102, 6.416], [2.51, 2.918, 5.986], [4.596, 0.791, 8.76], [4.361, 0.845, 10.352], [0.59, 2.769, 7.732], [10.373, 3.712, 5.435], [2.749, 6.765, 10.129], [10.183, 8.895, 5.086], [0.992, 6.492, 16.288], [6.087, 2.667, 16.469], [1.202, 5.273, 11.782], [9.852, 4.633, 22.092], [1.74, 0.755, 15.913], [9.93, 1.578, 19.765], [0.513, 3.968, 16.984], [1.103, 0.498, 22.385], [6.352, 8.406, 23.482], [2.848, 3.16, 23.484], [6.352, 9.88, 22.093], [4.633, 7.266, 14.893], [1.384, 4.542, 18.841], [6.351, 1.908, 21.899], [1.257, 8.268, 19.625], [4.986, 8.329, 19.428], [4.6, 1.863, 23.857], [1.101, 1.868, 23.857], [4.465, 0.585, 20.336], [7.672, 1.873, 17.506], [9.851, 3.162, 23.484], [2.853, 9.883, 22.098], [9.924, 7.347, 19.632], [6.348, 3.159, 23.484], [6.158, 4.79, 18.715], [1.102, 7.116, 23.858], [9.854, 8.411, 23.486], [4.74, 3.737, 17.584], [2.852, 1.91, 21.899], [0.246, 3.246, 14.311], [4.601, 0.496, 22.384], [4.599, 5.745, 22.377], [0.104, 1.981, 15.889], [6.354, 7.157, 21.895], [8.578, 3.018, 19.066], [8.097, 1.864, 23.855], [2.863, 1.642, 19.776], [1.163, 0.438, 20.078], [6.971, 3.63, 20.077], [8.102, 7.113, 23.851], [1.101, 5.75, 22.381], [6.431, 6.802, 19.488], [1.097, 4.31, 23.91], [1.029, 5.836, 20.292], [3.163, 0.804, 17.919], [2.861, 5.842, 18.255], [4.6, 4.304, 23.905], [3.028, 6.66, 16.354], [9.81, 8.597, 17.932], [9.857, 1.912, 21.9], [2.852, 8.409, 23.484], [7.953, 5.536, 20.319], [0.974, 2.918, 19.849], [8.211, 0.61, 20.292], [3.318, 3.44, 19.047], [8.1, 4.306, 23.906], [8.178, 8.659, 15.32], [9.854, 9.883, 22.097], [2.918, 8.287, 17.504], [9.998, 5.811, 18.253], [6.35, 4.63, 22.092], [3.167, 7.371, 19.612], [10.029, 1.141, 17.798], [4.603, 7.111, 23.851], [2.85, 7.16, 21.897], [9.862, 7.162, 21.898], [6.114, 2.217, 18.906], [8.1, 5.745, 22.38], [4.734, 5.358, 16.478], [2.848, 4.632, 22.095], [8.101, 0.495, 22.384], [4.604, 9.553, 23.909], [8.1, 9.555, 23.91], [1.104, 9.558, 23.914], [5.915, 1.969, 14.524], [2.136, 4.083, 13.199], [8.109, 8.709, 17.242], [10.114, 3.237, 10.089], [8.873, 3.917, 14.415], [9.12, 1.789, 11.993], [6.984, 3.789, 14.176], [9.056, 5.426, 15.603], [8.728, 7.325, 12.313], [6.957, 7.251, 17.454], [4.376, 0.886, 15.304], [7.94, 8.175, 19.741], [7.223, 0.566, 14.525], [7.318, 10.392, 17.592], [1.234, 9.681, 17.884], [6.307, 10.134, 19.602], [6.295, 4.766, 12.128], [9.783, 0.32, 15.078], [7.155, 6.445, 13.328], [4.589, 6.016, 20.33], [6.603, 6.265, 15.472]]}, "structure_after_r2SCAN": {"cell_angstrom": [10.5, 10.5, 29.0], "elements": "Si Si Si O O Si O Si O O O O O Si O Si O Si O O O Si O O Si O O O O O Si Si Si O Si Si O Si O O O O Si O Si O O O O O Si Si O O O Si Si O O O Si O O Si O O O O O O O O O O Hf O Hf Hf Hf O O Hf O O O O O O Hf Hf O Hf Hf O O Hf Hf O O Hf Hf Hf O O O Hf O Hf O Hf Hf O O O O O Hf O O Hf O O O O O O O O O O Hf O O O O O Hf O O Hf O O O Hf Eu Ga O Ga O O O Eu O O O O O Eu Eu Eu O O O Eu", "tags": "01111111100001010101110111110010001100111110011111000000000100001001011121112222112112211221212212122121211122121112112211112121121122212122222111111111111111111111", "positions_angstrom": [[6.223, 4.49, 6.454], [6.859, 3.174, 9.268], [9.113, 3.269, 11.296], [5.455, 2.151, 12.6], [4.415, 5.157, 13.118], [1.318, 6.079, 10.425], [0.836, 5.218, 9.138], [10.41, 5.318, 16.687], [7.811, 3.848, 10.437], [4.187, 0.811, 5.804], [7.568, 8.087, 5.906], [6.368, 3.982, 7.982], [7.666, 4.291, 5.706], [3.54, 8.0, 10.941], [9.73, 7.758, 7.387], [3.298, 1.261, 16.285], [4.166, 2.169, 7.998], [8.96, 0.183, 11.606], [9.373, 4.705, 7.641], [9.052, 4.352, 12.498], [3.35, 2.895, 16.304], [3.926, 6.609, 13.656], [4.89, 8.663, 6.259], [2.523, 6.153, 14.345], [8.546, 10.0, 14.526], [7.619, 7.77, 10.715], [8.774, 9.652, 12.889], [7.594, 0.156, 10.728], [3.679, 10.112, 8.097], [10.27, 10.38, 7.114], [7.552, 0.293, 9.094], [9.988, 9.17, 8.128], [6.169, 7.696, 6.715], [6.127, 0.39, 8.279], [6.242, 7.419, 9.909], [4.52, 2.182, 11.258], [9.416, 6.224, 5.357], [9.2, 7.764, 5.852], [5.864, 5.92, 10.299], [3.155, 2.871, 11.668], [3.772, 7.692, 12.498], [10.328, 10.069, 10.942], [0.937, 9.001, 10.377], [8.571, 9.499, 8.805], [10.389, 3.931, 8.653], [4.95, 8.393, 10.3], [7.875, 1.913, 8.873], [8.754, 2.567, 15.938], [0.35, 7.474, 10.727], [2.413, 9.204, 10.953], [9.216, 4.729, 6.011], [3.746, 9.859, 6.477], [6.428, 7.874, 8.338], [5.076, 3.48, 5.849], [2.205, 9.547, 5.937], [0.645, 10.102, 5.781], [0.906, 2.618, 6.112], [0.977, 9.071, 8.748], [0.717, 1.18, 5.309], [5.545, 2.997, 10.217], [3.995, 2.358, 6.378], [5.842, 6.102, 6.416], [2.51, 2.918, 5.986], [4.596, 0.791, 8.76], [4.363, 0.828, 10.356], [0.59, 2.769, 7.732], [10.373, 3.712, 5.435], [2.785, 6.75, 10.183], [10.183, 8.895, 5.086], [1.12, 6.309, 16.354], [6.164, 2.558, 16.471], [1.152, 5.286, 11.792], [10.005, 4.471, 22.039], [1.829, 0.699, 15.868], [10.059, 1.476, 19.726], [0.597, 3.803, 16.985], [1.256, 0.336, 22.332], [6.505, 8.244, 23.429], [3.001, 2.998, 23.431], [6.505, 9.718, 22.04], [4.694, 7.261, 14.935], [1.547, 4.397, 18.794], [6.504, 1.746, 21.846], [1.381, 8.104, 19.607], [5.102, 8.136, 19.428], [4.753, 1.701, 23.804], [1.255, 1.706, 23.804], [4.575, 0.454, 20.298], [7.789, 1.765, 17.484], [10.004, 3.0, 23.431], [3.006, 9.721, 22.045], [10.053, 7.196, 19.611], [6.502, 2.996, 23.431], [6.31, 4.673, 18.626], [1.255, 6.954, 23.805], [10.008, 8.249, 23.433], [4.839, 3.653, 17.56], [3.005, 1.748, 21.846], [0.295, 3.155, 14.3], [4.754, 0.334, 22.331], [4.752, 5.583, 22.324], [0.175, 1.871, 15.863], [6.508, 6.994, 21.842], [8.687, 2.884, 19.061], [8.25, 1.701, 23.802], [2.984, 1.514, 19.743], [1.288, 0.31, 20.03], [7.076, 3.517, 20.027], [8.256, 6.951, 23.798], [1.254, 5.588, 22.328], [6.57, 6.666, 19.46], [1.251, 4.148, 23.858], [1.233, 5.684, 20.245], [3.283, 0.736, 17.868], [3.03, 5.681, 18.222], [4.753, 4.142, 23.852], [3.14, 6.569, 16.347], [9.92, 8.414, 17.9], [10.011, 1.75, 21.848], [3.005, 8.247, 23.431], [8.073, 5.368, 20.286], [1.125, 2.782, 19.791], [8.391, 0.451, 20.251], [3.459, 3.304, 19.033], [8.253, 4.144, 23.854], [8.28, 8.57, 15.25], [10.007, 9.721, 22.044], [3.07, 8.144, 17.525], [10.097, 5.639, 18.28], [6.504, 4.468, 22.039], [3.286, 7.176, 19.608], [10.108, 1.052, 17.754], [4.756, 6.949, 23.798], [3.003, 6.998, 21.844], [10.015, 7.0, 21.845], [6.251, 2.079, 18.888], [8.253, 5.583, 22.327], [4.788, 5.234, 16.405], [3.002, 4.47, 22.042], [8.254, 0.333, 22.331], [4.757, 9.391, 23.856], [8.253, 9.393, 23.857], [1.257, 9.396, 23.861], [5.996, 1.912, 14.522], [2.183, 4.094, 13.223], [8.244, 8.589, 17.17], [10.158, 3.203, 10.08], [8.939, 3.824, 14.407], [9.122, 1.767, 11.968], [7.029, 3.75, 14.234], [9.164, 5.318, 15.622], [8.83, 7.283, 12.325], [7.068, 7.169, 17.448], [4.454, 0.844, 15.243], [8.094, 7.99, 19.743], [7.289, 0.505, 14.512], [7.475, 10.291, 17.512], [1.348, 9.554, 17.862], [6.429, 10.003, 19.538], [6.312, 4.713, 12.104], [9.868, 0.225, 15.036], [7.197, 6.395, 13.302], [4.739, 5.818, 20.292], [6.681, 6.118, 15.458]]}, "run_times": ["melt and quench of 2 cells with the learned potential PET-MAD, 64 runs (164 atoms): 2,820 to 4,438 s each on 4 vCPUs (AMD EPYC, Intel Xeon).", "r²SCAN relaxation in VASP, 128 runs (164 atoms): 998 to 4,667 s each on 16 vCPUs (AMD EPYC, Intel Xeon).", "HSE06 single point in VASP, 4 runs (164 atoms): 1,735 to 1,908 s each on 16 vCPUs (AMD EPYC, Intel Xeon)."]}